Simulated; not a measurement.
{"formula": "Cu2CdSiTe2S2", "space_group": "Fmm2", "property": "Pockels effect", "method": {"name": "r²SCAN perturbation theory for χ⁽²⁾, the Raman tensors, the Born charges and the vibrations at Γ, in a clamped cell at 0 K and at low optical frequency", "program": "The DFT code, with our own scripts for combining those by Veithen, Gonze and Ghosez's formula", "known_error": "The error of these figures isn't known, since our tests against measurement counted no such run."}, "notes": ["Copper's filled 3d levels lie too high in r²SCAN, which often makes the gap far too narrow, so the electrons' response may be several times too large.", "The values leave out spin–orbit coupling.", "The remaining notes are on the crystal's structure and ground state.", "r²SCAN puts Cu's and Ag's filled d levels too high, so such a compound's gap is typically 0.6 to 1.1 eV too narrow, and can close."], "caution": "Some of these results are doubtful; see the notes after them.", "values": {"largest_r_pm_per_V": null, "largest_n3r_pm_per_V": null, "largest_n3r_over_the_permittivity_along_the_field_pm_per_V": null}, "structure": {"cell": {"a": 8.194, "b": 8.265, "c": 11.006}, "sites": [["Cu", "8b", 0.25, 0.25, 0], ["Cd", "4a", 0, 0, 0.2079], ["Si", "4a", 0, 0, 0.7114], ["Te", "8c", 0, 0.231, 0.859], ["S", "8d", 0.2143, 0, 0.5947]], "relaxed_in": "r²SCAN", "starting_structure": "a calculated one from the Open Quantum Materials Database"}, "ground_state": {"method": "r²SCAN", "program": "dft", "energy_above_hull_meV_per_atom": 77, "magnetic_order": "none"}, "notes_on_the_results": {"notes": ["This run failed a check, so its figures are only in these notes, as calculated, and aren't given as values. In r²SCAN the least direct gap is only 0.69 eV, under our limit of 0.7 eV, below which a response of third order depends strongly on the gap, and may not be converged.", "The electrons' response keeps r²SCAN's own gap, which is about 0.7 eV on its k-mesh, though a mesh can miss the band edges. The cell is clamped, as above its acoustic resonances, so the part that a piezoelectric strain adds is left out.", "r in pm/V, with its electrons' and its ions' parts in brackets, and x, y and z along a, b and c: r₄₂ = −4.71 (−3.75, −0.96), r₂₃ = −3.08 (−3.59, +0.51), r₃₃ = −1.99 (−2.70, +0.71), r₅₁ = −0.76 (−1.09, +0.34), r₁₃ = −0.19 (−1.19, +1.00), and symmetry gives the rest.", "The largest coefficient for any polarisation of the light and direction of the field is 5.36 pm/V, for light polarised at θ = 47° from z and φ = 90° from x, and a field at θ = 61° from z and φ = 90° from x. The clamped permittivity along that field is 12.0.", "Of that coefficient, taken as positive, the electrons give +4.81 pm/V and the ions +0.55. The ions' largest parts come from the vibrations at 242 cm⁻¹ (+0.89 pm/V, with its kinetic energy 77% on S and 18% on Cu) and 234 cm⁻¹ (+0.29 pm/V, with 74% on S and 19% on Te).", "The electrons' refractive index n at low frequency is 2.849 for light polarised along a, 3.041 along b and 2.976 along c. A field E changes the refractive index n by −n³rE/2.", "The product n³r reaches 146 pm/V, for about the same light and field as r.", "The ratio of n³r to the clamped permittivity along the field reaches 12.3 pm/V, for about the same light and field as r."]}, "run_times": {"this_property": ["r²SCAN DFPT Raman tensors and χ⁽²⁾ with their ground state (8 atoms, 4×4×4 k-mesh, 7×7×7 k-mesh for the density and further k-points of its own for the field's response): 18 min on 16 vCPUs (Intel Xeon).", "r²SCAN DFPT Γ-point phonons, permittivity and Born charges with their ground state (8 atoms, 200 k-points, further k-points of its own for the field's response): 84 s on 16 vCPUs (AMD EPYC).", "Together these used 5.2 vCPU-hours."]}}